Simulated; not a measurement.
{"series": "Capture at the levels of H_i in zinc-blende ZnSe", "what_changes": "the charge", "about": "These values are gathered from the members' own records, and the series may have further members that aren't given here. A pair of members is compared in the methods that have both. The methods disagree on it if two put it in opposite orders, each by more than any stated margin, and it's otherwise too close to tell if one is within that margin. Signs are counted likewise. A percentage is null where the mean size is within the margin. Agreement between methods doesn't show that they're right.", "quantities": [{"quantity": "the level above the valence band, in eV", "methods_and_checks": ["DFT, in supercells of 120 to 224 sites, with the screened hybrid HSE06, r²SCAN with 1/ε∞ of exact exchange (DD-r²SCAN), the middle-range hybrid HISS and plain r²SCAN. Each has its own band edges and its own curves, along the line between the two charges' minima. A small v is a vacancy. HSE06's levels passed their lab check, missing 55 measured ones, mostly in Si, Ge and GaN, by 0.13 eV on average (10% of the gap), while HISS's and r²SCAN's failed it. HSE06's differences within a host missed by 0.14 eV, nearly their own mean size, its only three in oxides were about 0.4 eV too shallow, and no gate oxide or silicon nitride was checked."], "members": [{"member": "(+1/0)", "note": "0 is never the stable charge. Its own record has further notes.", "HSE06": 2.23, "DD-r²SCAN": 2.3, "HISS": 2.51, "r²SCAN": 1.78}, {"member": "(0/-1)", "note": "0 is never the stable charge.", "HSE06": 1.2, "DD-r²SCAN": 1.37, "HISS": 1.45, "r²SCAN": 0.83}], "agreement": {"margin": 0.03, "all methods": {"on_each_member's_sign": {"agree": 2, "disagree": 0}, "on_each_pair's_order": {"disagree": 0}}, "DD-r²SCAN against HSE06": {"on_each_member's_sign": {"agree": 2, "disagree": 0}, "on_each_pair's_order": {"disagree": 0}, "mean_difference": 0.12, "mean_absolute_difference_as_percent_of_the_mean_size": 7.0, "mean_absolute_difference_in_changes_between_members_as_percent_of_their_mean_size": 9.7}, "HISS against HSE06": {"on_each_member's_sign": {"agree": 2, "disagree": 0}, "on_each_pair's_order": {"disagree": 0}, "mean_difference": 0.265, "mean_absolute_difference_as_percent_of_the_mean_size": 15.5, "mean_absolute_difference_in_changes_between_members_as_percent_of_their_mean_size": 2.9}, "r²SCAN against HSE06": {"on_each_member's_sign": {"agree": 2, "disagree": 0}, "on_each_pair's_order": {"disagree": 0}, "mean_difference": -0.41, "mean_absolute_difference_as_percent_of_the_mean_size": 23.9, "mean_absolute_difference_in_changes_between_members_as_percent_of_their_mean_size": 7.8}}}, {"quantity": "the mean of the two charges' relaxation energies, in eV", "methods_and_checks": ["DFT, in supercells of 120 to 224 sites, with the screened hybrid HSE06, r²SCAN with 1/ε∞ of exact exchange (DD-r²SCAN), the middle-range hybrid HISS and plain r²SCAN. Each has its own band edges and its own curves, along the line between the two charges' minima. A small v is a vacancy. These missed their lab check: 20 in HSE06, mostly in GaN, were too large by 0.17 eV on average (53% of their mean), as an offset and not a factor, though changes within a host were good to 28%."], "members": [{"member": "(+1/0)", "note": "0 is never the stable charge. Its own record has further notes. HSE06's, DD-r²SCAN's, HISS's and r²SCAN's rest on an extended curve."}, {"member": "(0/-1)", "note": "0 is never the stable charge. r²SCAN's rests on an extended curve.", "HSE06": 0.91, "DD-r²SCAN": 0.99, "HISS": 1.07, "r²SCAN": 0.83}]}, {"quantity": "the classical barrier to capturing an electron, in eV, where the level is in the gap and the curves give one under 2.5", "methods_and_checks": ["DFT, in supercells of 120 to 224 sites, with the screened hybrid HSE06, r²SCAN with 1/ε∞ of exact exchange (DD-r²SCAN), the middle-range hybrid HISS and plain r²SCAN. Each has its own band edges and its own curves, along the line between the two charges' minima. A small v is a vacancy. These missed their lab check: half of 16 in HSE06 were 0.12 to 2.3 eV where the measured activation energy is under 0.09, so a high one doesn't show that the real capture is slow."], "members": [{"member": "(+1/0)", "note": "0 is never the stable charge. Its own record has further notes. HSE06's and DD-r²SCAN's rest on an extended curve."}, {"member": "(0/-1)", "note": "0 is never the stable charge.", "HSE06": 0.04, "HISS": 0.07, "r²SCAN": 0.0}]}, {"quantity": "the classical barrier to capturing a hole, in eV, where the level is in the gap and the curves give one under 2.5", "methods_and_checks": ["DFT, in supercells of 120 to 224 sites, with the screened hybrid HSE06, r²SCAN with 1/ε∞ of exact exchange (DD-r²SCAN), the middle-range hybrid HISS and plain r²SCAN. Each has its own band edges and its own curves, along the line between the two charges' minima. A small v is a vacancy. These missed their lab check: half of 16 in HSE06 were 0.12 to 2.3 eV where the measured activation energy is under 0.09, so a high one doesn't show that the real capture is slow."], "members": [{"member": "(+1/0)", "note": "0 is never the stable charge. Its own record has further notes."}, {"member": "(0/-1)", "note": "0 is never the stable charge. HSE06's, DD-r²SCAN's, HISS's and r²SCAN's rest on an extended curve.", "r²SCAN": 0.02}]}]}